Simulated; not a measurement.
{"formula": "Ba2Cu2CoAmO7", "space_group": "Pmm2", "property": "electric field gradients and quadrupole couplings", "method": {"name": "r²SCAN+U (U = 3 eV on Cu and 2.3 eV on Co)", "program": "dft", "known_error": "In our tests on 74 crystals, none a known magnet or with a U, 83 quadrupole couplings lay typically 10% from the measured ones, but small ones can be far off, and in four salts with nearly degenerate d orbitals Fe's Mössbauer splittings were mostly 1.6 to 3 times too large."}, "notes": ["The gradients are for atoms at rest. Vzz is the tensor's principal value of largest size. A coupling is the size of eQVzz/h, for the isotope's tabulated quadrupole moment Q (Stone, IAEA, INDC(NDS)-0833, 2021). A site's number counts its element's sites in the structure's order.", "Spin–orbit coupling is left out, which can move the gradients at and beside Am. In our tests it moved some heavy elements' by next to nothing, and Bi's in Bi₂Se₃ by over half.", "The gradients are those of the magnetic state, whose order, uneven filling of the orbitals or slight distortion can give a site a gradient or an asymmetry that the structure's symmetry forbids. Where it makes a site's atoms differ, the largest is given. An NQR line leaves out the hyperfine field of that order, which would split it.", "The remaining notes are on the crystal's structure and ground state.", "Nearly all the compounds of Am from which the hull is built are copies of like elements' compounds, so a missing competing phase is likelier than usual.", "A partly filled 5f shell has several states in r²SCAN, and a calculation can end in one that is up to 0.1 eV per atom above the lowest, with another gap and another ranking of the magnetic orders. An order of the 5f electrons can distort a crystal far more here than it really does: in our tests it strained a cubic one by 3.5%. In our tests against measurement, r²SCAN bound trivalent americium too weakly, by about 0.8 eV for each Am atom, and tetravalent by 0.4. So it can make americium divalent where it really isn't.", "The ground state's moments on americium are the spins alone, without the orbital moments that spin–orbit coupling brings. In trivalent americium, the usual kind, the orbital moment cancels the spin, so americium may really have no moment.", "r²SCAN puts the filled 5f levels of americium too high and the empty ones too low, which can close a gap.", "r²SCAN+U can choose the wrong magnetic order, or give one to a crystal that really has none."], "caution": "Some of these results are doubtful; see the notes after them.", "structure": {"cell": {"a": 3.92, "b": 11.684, "c": 3.868}, "sites": [["Ba", "2g", 0, 0.1814, 0], ["Cu", "2h", 0.5, 0.3523, 0.4993], ["Co", "1c", 0.5, 0, 0.5007], ["Am", "1b", 0, 0.5, 0.0062], ["O", "1a", 0, 0, 0.5019], ["O", "2g", 0, 0.3782, 0.5052], ["O", "2h", 0.5, 0.1567, 0.4999], ["O", "2h", 0.5, 0.375, 0.0019]], "relaxed_in": "r²SCAN+U (U = 3 eV on Cu and 2.3 eV on Co)", "starting_structure": "a guess, made by putting other elements into another crystal's structure, with its cell estimated from like compounds, by learned potentials and a fit to DFT's volumes"}, "values": {"sites": {"Ba": {"Vzz_1e21_V_per_m2": -9.04, "asymmetry": 0.95, "isotope": "137Ba", "quadrupole_coupling_size_MHz": 51.6, "highest_NQR_line_MHz": 29.4}, "Cu": {"Vzz_1e21_V_per_m2": -11.6, "asymmetry": 0.29, "Vzz_axis": "along b", "isotope": "63Cu", "quadrupole_coupling_size_MHz": 61.5, "highest_NQR_line_MHz": 31.2}, "Co": {"Vzz_1e21_V_per_m2": 11.2, "asymmetry": 0.96, "isotope": "59Co", "quadrupole_coupling_size_MHz": 114, "highest_NQR_line_MHz": 21.9}, "Am": {"Vzz_1e21_V_per_m2": null}, "O1": {"Vzz_1e21_V_per_m2": 13.3, "asymmetry": 0.63, "isotope": "17O", "quadrupole_coupling_size_MHz": 8.24, "highest_NQR_line_MHz": 2.32}, "O2": {"Vzz_1e21_V_per_m2": 7.87, "asymmetry": 0.17, "isotope": "17O", "quadrupole_coupling_size_MHz": 4.87, "highest_NQR_line_MHz": 1.45}, "O3": {"Vzz_1e21_V_per_m2": 7.96, "asymmetry": 0.73, "isotope": "17O", "quadrupole_coupling_size_MHz": 4.93, "highest_NQR_line_MHz": 1.36}, "O4": {"Vzz_1e21_V_per_m2": 8.08, "asymmetry": 0.03, "isotope": "17O", "quadrupole_coupling_size_MHz": 5.0, "highest_NQR_line_MHz": 1.5}}}, "ground_state": {"method": "r²SCAN+U", "program": "dft", "energy_above_hull_meV_per_atom": 58, "magnetic_order": "antiferromagnetic", "kind_of_order_is_decided_in_this_method": false}, "notes_on_the_results": {"notes": ["In 10²¹ V/m², Vzz comes out as +14.7 (asymmetry 0.55) at Am. That isn't given as a value, since the f shell may be partly filled, and this calculation can't be relied on for which of its orbitals are filled.", "By Löwdin's projections, Cu's d orbitals hold 9.33 electrons, and dxy + dx²−y² − (dxz + dyz)/2 − dz² is −0.54, with z along the axis of Vzz. These counts move charge from anions to cations, so they compare only between sites with like neighbours, and to about 0.03 electron. A positive imbalance makes Vzz more positive, but uneven p orbitals, which aren't counted, often outweigh it.", "At Ba, Co, O1, O2, O3 and O4, a coarser mesh of k-points may change the gradient by up to a quarter, or by 0.04 × 10²¹ V/m² where it is small.", "Where the asymmetry is near 1, Vzz's sign and axis say little.", "The remaining notes are on the crystal's structure and ground state.", "The crystal's structure is within 0.1 Å of space group Pmmm.", "The crystal's relaxation began in space group Pmmm with 13 atoms in the primitive cell, and didn't keep that symmetry.", "The magnetic order is undecided, since the lowest states are too close to rank with confidence.", "The electrons with a U may settle in several states, and this is the lowest that a search found in this cell.", "The crystal comes out as a metal with its U, which suits insulators: a U favours moments, and an order of charges or orbitals that would open a gap can be missed.", "Spin–orbit coupling takes the ground state's density of states at the Fermi level from 0.12 to 0.19 per eV per atom."]}, "run_times": {"this_property": ["r²SCAN+U single point with electric field gradients, 2 runs (26 atoms, spin-polarised): 2.5 min (144 k-points) and 5.2 min (300 k-points) on 16 vCPUs (Intel Xeon).", "r²SCAN+U single point (26 atoms, 384 k-points, spin-polarised): 7.0 min on 16 vCPUs (Intel Xeon).", "Together these used 3.9 vCPU-hours."]}}